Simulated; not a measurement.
{"formula": "V3Al", "space_group": "Pm-3n", "property": "vacancy", "of": {"defect": "Al vacancy", "ends_as": "V on Al's site beside a vacancy of V", "charge": 0}, "method": {"name": "r²SCAN supercell, relaxed in a fixed cell", "program": "dft", "known_error": "In 25 pure metals the vacancy's energy was 0.3 eV from the measured one on average and up to 1.1 eV off; no alloy or metallic compound was checked, and of magnetic compounds only two oxides, whose O vacancies were 0.3 and 0.9 eV too high."}, "notes": ["Those differ slightly, which adds to the error of any difference between the runs, and can by itself fail a check.", "It is in an antiferromagnetic supercell of 64 atoms that repeats every 9.7 Å.", "In the compound the chemical potential of Al is at most its element's, and wherever it is lower, the vacancy costs less by as much.", "The remaining notes are on the crystal's structure and ground state.", "A real form can lie above another if it is made at high pressure or temperature. DFT can also misrank two forms, as r²SCAN puts rutile above anatase, and hcp Co above bcc.", "r²SCAN can give a metal moments that are too large, or that the real one lacks, and can choose the wrong order."], "caution": "The crystal's structure or ground state is in some doubt; see the notes after the results.", "structure": {"cell": {"a": 4.843}, "sites": [["V", "6c", 0.25, 0, 0.5], ["Al", "2a", 0, 0, 0]], "relaxed_in": "r²SCAN", "starting_structure": "a calculated one from the Materials Project"}, "values": {"formation_energy_with_its_atom_put_in_its_element_eV": 3.53, "the_same_with_no_atom_moved_eV": 3.76, "element_as": "fcc Al (space group Fm-3m)", "change_of_net_moment_muB": 0.1}, "ground_state": {"method": "r²SCAN", "program": "dft", "energy_above_hull_meV_per_atom": 96, "magnetic_order": "antiferromagnetic"}, "notes_on_the_results": {"notes": ["Relaxing moves the nearest atoms: 12 V by between 2.60 Å inwards and 0.02 Å outwards. One V atom moves into the empty site and leaves its own, so the defect is an antisite beside a vacancy of V. The distances that shorten by 0.4 Å or more, to under 3.6 Å, are 4 V–V from 4.52 to 2.67 Å, 1 V–V from 4.84 to 2.68 Å and 1 V–V from 5.36 to 2.69 Å.", "A learned potential (PET-OMat) gave DFT its first guess. It also pushed the atoms around this vacancy to look for other minima, and the lowest that it reached in that way led DFT to the form that counts. Such a search can miss a still lower one. Also relaxed: the same site from its first guess, 0.21 eV higher (its largest move is V's 0.02 Å).", "The remaining notes are on the crystal's structure and ground state.", "The crystal lies 96 meV per atom above another structure of this formula, one from our own calculations in space group Fm-3m.", "In its magnetic order, a distortion strains the crystal by up to 0.9% and shifts atoms by up to 0.06 Å, which is averaged out in the structure that is given."]}, "run_times": {"this_property": ["The learned potential PET-OMat, relaxations of a supercell with a vacancy (63 atoms, 1 defect position): 44 s on 16 vCPUs (AMD EPYC).", "r²SCAN relaxation in a fixed cell, with its SCF unconverged (63 atoms, 3×3×3 k-mesh, spin-polarised): 43 min on 16 vCPUs (Intel Xeon).", "r²SCAN relaxation in a fixed cell (63 atoms, 3×3×3 k-mesh, spin-polarised, 10 steps): 3.5 h on 32 vCPUs (AMD EPYC).", "r²SCAN relaxation in a fixed cell, 2 runs (3×3×3 k-mesh, spin-polarised): 2.6 min (63 atoms, 7 steps) and 4.9 min (64 atoms, 5 steps) on 16 vCPUs (AMD EPYC).", "r²SCAN single point (8 atoms, 1,568 k-points, spin-polarised): 18 s on 16 vCPUs (AMD EPYC).", "r²SCAN single point (8 atoms, 6×6×6 k-mesh, spin-polarised): 16 s on 4 vCPUs (AMD EPYC).", "r²SCAN single point (63 atoms, 196 k-points, spin-polarised): 12 min on 32 vCPUs (AMD EPYC).", "r²SCAN single point, with its SCF unconverged (63 atoms, 3×3×3 k-mesh, spin-polarised): 17 min on 16 vCPUs (AMD EPYC).", "r²SCAN single point (63 atoms, 3×3×3 k-mesh, spin-polarised): 36 min on 32 vCPUs (AMD EPYC).", "Together these used 156 vCPU-hours.", "Its runs, timed or not, include those on the perfect crystal, but not any shared ones behind its element's energy."]}}